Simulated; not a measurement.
{"material": "amorphous Ge₀.₆Ba₀.₄O₁.₆ on 4H-SiC", "family": "amorphous insulators on GaN and silicon carbide", "design": {"channel": "4H-SiC", "host": "Ge", "guest": "Ba", "share": 0.4, "nitrogen": 0}, "what": "band alignment of amorphous Ge₀.₆Ba₀.₄O₁.₆ on 4H-SiC(0001)", "method": "The line-up is the mean of 10 stacks in r²SCAN, and the insulator's edges are the median of 6 vibrating cells in dielectric-dependent PBE0. All were quenched with the learned potential PET-MAD. The channel's edges are HSE06's, with spin–orbit coupling. The code is our DFT code, but for the channel's lattice and spin–orbit shift and the permittivity, which are VASP's. The interfaces are abrupt, with no interlayer. A stack has a gap if r²SCAN gives it over 0.3 eV at its one k-point. The others are averaged in, and the barriers are unsound if they are the majority. The optical permittivity is from r²SCAN in VASP.", "check_against_measurements": {"summary": "Barriers for holes were compared with 18 photoemission values from three groups, mostly of simple oxides on GaN. A change of insulator within one group's values was 0.63 eV off, against 1.03 eV for predicting no change, but among the metal oxides alone it was hardly better than predicting no change. Barriers for electrons failed the same check (1.6 eV off, no better than no change), and oxynitrides, the interface's own dipole and the other properties are unchecked.", "properties": {"barrier for holes": {"bar": "missed, with an error in a change of 0.63 eV, where 0.5 was allowed and predicting no change gives 1.03", "least_change_taken_as_resolved": "0.65 eV"}}, "failed": {"barrier for electrons": "an error in a change of 1.63 eV, against a bar of 0.50 and 1.60 for predicting no change"}}, "known_limit": "Against 12 measured cases on GaN and SiC, ten of this method's conduction edges were within about 0.8 eV, as often high as low. MgO's was about 3 eV too low, and that of an oxide of Al and Ti 1.5 eV too high. So a change in the barrier for electrons between insulators was no better than predicting none.", "caveats": ["By our own rule, a cell is partly crystallised if its cations' strongest Bragg peak is over half a perfect crystal's. Glassy ones have 0.15 to 0.4 of it, and some lie between.", "The hybrid's gaps of these glasses can miss those of real films by about 2 eV either way. Silica's is 9.9 eV against a measured 8.9 (Afanas'ev and Stesmans, 2000), and MgO's barriers on GaN are 2.3 eV for holes and 0.1 for electrons, against a measured 1.2 and 2.8 (Supardan and colleagues, 2019)."], "percent_of_stacks_with_a_gap": 100.0, "channel_gap_ev": 3.137, "values": {"electron_barrier_ev": 0.338, "hole_barrier_ev": 2.583, "insulator_gap_ev": 6.058, "density_g_cm3": 4.583, "optical_permittivity": 2.927}, "standard_errors_of_sampling": {"electron_barrier_ev": 0.12, "hole_barrier_ev": 0.127, "insulator_gap_ev": 0.11, "density_g_cm3": 0.036, "optical_permittivity": 0.021}, "partly_crystallised_but_counted_with_the_rest": {"stacks": "0 of 10", "cells_of_the_glass": "0 of 6"}, "definitions": "The barrier for holes is the channel's valence edge less the insulator's, and that for electrons is the insulator's conduction edge less the channel's. By our own rule, the glass's valence edge passes over one filled level for every 20 anions, which in oxides usually puts it 0.2 to 0.7 eV under the highest, and with nitrogen can put it further. Its conduction edge passes over up to as many empty levels that are spread over fewer than ten atoms.", "run_times": ["r²SCAN and HSE06 on the channel's crystal in our DFT code (8 atoms): 8 s on 16 vCPUs (Intel Xeon).", "melt, quench and vibrations of the glass with PET-MAD, 6 runs (104 atoms): 1,744 to 1,913 s each on 4 vCPUs (AMD EPYC).", "r²SCAN relaxation of the glass in our DFT code, 6 runs (104 atoms): 133 to 1,072 s each on 16 vCPUs (AMD EPYC, Intel Xeon).", "levels of the glass in our DFT code, once with HSE06 and twice with dielectric-dependent PBE0, 6 runs (104 atoms): 379 to 655 s each on 16 vCPUs (AMD EPYC, Intel Xeon).", "melt and quench of the insulator on the channel with PET-MAD, 10 runs (279 atoms): 696 to 2,069 s each on 16 vCPUs (AMD EPYC, Intel Xeon).", "r²SCAN relaxation of the stack in our DFT code, 10 runs (375 atoms): 301 to 569 s each on 16 vCPUs (AMD EPYC, Intel Xeon)."]}